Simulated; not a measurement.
{"formula": "LaOF", "space_group": "P4/nmm", "property": "point defect", "of": {"defect": "interstitial F"}, "method": {"name": "r²SCAN supercell at one k-point, searched from several starting structures in PBEsol, corrected for its size, and set against HSE06's band edges", "program": "VASP 6.6.1, with our DFT code for the band edges and the permittivity, and pydefect 0.10.1 for the correction", "known_error": "This sort of defect wasn't checked systematically, but donors' levels deeper than 0.1 eV were 0.4 eV from measured ones on average, and anion vacancies' 0.6 eV, and localised holes were up to 0.8 eV too deep; formation energies were 0.5 eV off for Schottky and Frenkel pairs, nearly all in halides, and a like calculation of neutral oxygen vacancies was 0.8 eV off."}, "notes": ["Charges from +1 to −1 were calculated, in a supercell of 48 atoms whose images lie 10.0 Å apart. There, at one mean-value k-point, away from Γ, VASP relaxed nine defect structures with PBEsol, and then, with r²SCAN, the best at each charge that the defect held. A relaxation stops, often at its first step in the second functional, once it is predicted to gain under 4 meV more in the first or 8 meV in the second, and that gain is counted. One that runs out of steps may have up to 50 meV left. The size correction (after Kumagai and Oba) uses a static permittivity of 11.1 to 15.7 by axis.", "Only its likeliest places were calculated, so a lower one may have been missed. Only the nearest neighbours are listed, so longer bonds may be left out. HSE06 often makes so wide a gap too narrow, by a few tenths of an eV or, in the widest, by over 2 eV, so levels may lie further from one edge or both than is given, and one just inside the true gap may be missed. The edges' error also passes into the formation energies of charged states, and of those with a shallow or localised carrier.", "The remaining notes are on the crystal's structure and ground state.", "The gap in r²SCAN is typically 20 to 30% too narrow, by our tests."], "caution": "Some of these results are doubtful; see the notes after them.", "structure": {"origin_choice": 2, "cell": {"a": 4.076, "c": 5.827}, "sites": [["La", "2c", 0.25, 0.25, 0.2156], ["O", "2a", 0.75, 0.25, 0], ["F", "2b", 0.75, 0.25, 0.5]], "relaxed_in": "r²SCAN", "starting_structure": "a calculated one from the Materials Project"}, "values": {"host_band_gap_eV": 6.36, "stable_charges": [0, -1], "further_charges_may_be_stable": true, "transition_levels": [{"charges": "0/-1", "above_valence_band_eV": 1.12, "below_conduction_band_eV": 5.25, "kind": "hole localised at the defect"}], "formation_energy_with_fermi_level_at_valence_band_top_eV": {"+1": 2.89, "0": 2.02, "-1": 3.13}, "formation_energy_with_fermi_level_in_mid_gap_eV": -0.05, "growth_for_these_energies": {"favours_the_defect": "most", "chemical_potentials_from_elements_at_0_K_eV": {"F": -3.33}, "in_equilibrium_with": ["O₂ gas at 1000 K and 1 bar", "solid LaF₃ from the Materials Project"]}, "opposite_growth": {"chemical_potentials_from_elements_at_0_K_eV": {"F": -6.34}, "in_equilibrium_with": ["elemental La", "solid La₂O₃ from the Materials Project"], "adds_to_formation_energy_eV": 3.01}, "unpaired_electrons": {"0": 1, "-1": 0}, "capture_of_a_carrier": {"charge_before": 0, "captures": "electron", "zero_phonon_line_eV": 5.25, "relaxation_energy_eV": 1.7, "mean_phonon_energy_meV": 49, "huang_rhys_factor": 34.9, "classical_barrier_to_nonradiative_capture_eV": 1.84, "emission_peak_if_radiative_eV": 3.54, "emission_width_at_300_K_eV": 0.79}}, "ground_state": {"method": "r²SCAN", "program": "our DFT code", "energy_above_hull_meV_per_atom": 0, "magnetic_order": "none"}, "notes_on_the_results": {"notes": ["Aligned by the mean electrostatic potential, HSE06's valence-band top lies 0.66 eV below r²SCAN's, and its conduction-band bottom 0.63 eV above r²SCAN's, whose gap is 5.08 eV with the supercell's settings. Unless it is said below, a deep level stays put while those edges move, so its depth changes by that edge's shift.", "At the level (0/−1) the hole is localised on a single O (one with 4 La neighbours). Its energy is taken from the orbital that it empties, in the distorted cell with that orbital filled, since r²SCAN would spread it out, and moves with the valence-band top from r²SCAN to HSE06. It isn't known whether the defect can turn positive, since no starting structure put a second hole into the first one's distortion.", "At a charge of −1, it has 4 F at 2.54 Å, 4 O at 2.73 Å and 6 La at 2.77 to 2.92 Å. At a charge of 0 the defect has the localised hole. 61% of its orbital is on one O, with 23% on one F and 8% on one La nearby. The O's 4 bonds to La, of 2.33 to 2.39 Å, lengthen by between 0.07 and 0.12 Å. Farther out, one F at 2.73 Å moves most, by 0.55 Å inwards.", "From its element at 0 K, whatever else that would form, it costs 3.33 eV less.", "At a charge of 0 the defect can capture an electron from the conduction-band bottom, which frees 5.25 eV. The atoms then move, by 3.9 amu^½ Å in mass-weighted distance, and give 1.70 eV to phonons, so the emission peaks at 3.54 eV. Of that relaxation, 0.45 eV is the correction for the cell's size, mostly for the ions' polarisation beyond it. The motion and its forces are only those within the cell. By the forces that set off that motion, the phonons' mean energy is 49 meV, and so the Huang–Rhys factor is 35. That makes the band 0.68 eV wide at half its height in the cold, and 0.79 eV at 300 K. The two states' parabolas cross 1.8 eV up, which is the classical barrier to capture without light. Any error in HSE06's gap passes into these energies. Stiff modes rule the phonons' mean energy, so the Huang–Rhys factor is a lower bound. In our tests in GaN, this method's emission peaks were 0.15 to 0.9 eV too low.", "Much of the conduction-band bottom lies on La, whose 4f levels r²SCAN misplaces, so the defect's levels are less sure than usual.", "By this method a hole also traps itself in the perfect crystal, by 0.68 eV, so no more than the rest of its depth binds it to the defect.", "F₂ and O₂ are taken as no richer than at 1000 K and 1 bar, and all else is at 0 K. With the Fermi level less than 3.23 eV below the conduction-band bottom its energy is below zero, so it would form until it had pushed the Fermi level back."]}, "run_times": {"this_property": ["Our DFT code, r²SCAN single point (6 atoms, 96 k-points): 8 s on 4 vCPUs (Intel Xeon).", "Our DFT code, HSE06 single point with band energies (6 atoms, 64 k-points, bands at 4 k-points): 23 s on 16 vCPUs (AMD EPYC).", "Our DFT code, r²SCAN single point with band energies (6 atoms, 245 k-points, bands at 4 k-points): 9 s on 4 vCPUs (Intel Xeon).", "Our DFT code, r²SCAN DFPT Γ-point phonons, permittivity and Born charges with their ground state (6 atoms, 96 k-points, further k-points of its own for the field's response): 34 s on 4 vCPUs (Intel Xeon).", "pydefect, finite-size charge corrections, 17 runs: 2 to 3 s each on 4 vCPUs (AMD EPYC), summing to 39 s.", "Its runs, timed or not, include those on the perfect crystal, and any on an element, but not those behind its hull of competing phases."]}}